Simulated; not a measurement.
{"formula": "KAsF6", "space_group": "R-3", "property": "Seebeck coefficient against doping and temperature", "of": {"carriers": "holes"}, "method": {"name": "Boltzmann equation at a constant relaxation time, on r²SCAN's bands with spin–orbit coupling", "program": "The DFT code and BoltzTraP2 26.3.1", "known_error": "In our only tests with gaps over 1 eV in r²SCAN, on three oxides and TiCoSb, whose gaps reach 2.2 eV, it fell short of all 14 measured coefficients, typically by a third."}, "notes": ["BoltzTraP2 interpolated the bands from 87 k-points that symmetry leaves distinct, and misses further points near the edges by about 1 meV.", "Each mass is that of one parabolic band with as many holes and the same conductivity or Seebeck coefficient.", "The values without an axis are for grains of all orientations side by side.", "While one sign of carrier conducts, the coefficient depends on how the relaxation time changes with energy, and not on its length. The second set of values has scattering in proportion to the density of states, which in doped crystals missed measurements by more, nearly always falling short, and sometimes had the wrong sign.", "Doping only moves the Fermi level in the static crystal's bands, which is crude at 10²¹ per cm³. Phonon drag and polarons are left out, and whether the crystal can be so doped or so heated isn't calculated.", "The remaining notes are on the crystal's structure and ground state.", "The gap of a halide in r²SCAN is typically 25 to 35% too narrow, by our tests."], "caution": "Some of these results are doubtful; see the notes after them.", "values": {"net_doping_per_cm3": [1e+18, 1e+19, 1e+20, 1e+21], "seebeck_coefficient_microvolt_per_K": {"300 K": [781, 583, 385, 195], "600 K": [868, 670, 472, 276], "900 K": [912, 714, 515, 318]}, "seebeck_coefficient_with_scattering_by_density_of_states_microvolt_per_K": {"300 K": [715, 517, 320, 132], "600 K": [814, 616, 418, 224], "900 K": [875, 677, 479, 283]}, "seebeck_coefficient_by_axis_microvolt_per_K": {"a": {"300 K": [780, 582, 384, 193], "600 K": [865, 666, 468, 272], "900 K": [909, 710, 512, 315]}, "c": {"300 K": [784, 585, 388, 200], "600 K": [881, 682, 484, 289], "900 K": [922, 724, 526, 328]}}, "conductivity_over_relaxation_time_1e18_per_ohm_m_s": {"300 K": [0.0023, 0.023, 0.23, 2.1], "600 K": [0.0013, 0.013, 0.13, 1.2], "900 K": [0.00095, 0.0095, 0.094, 0.92]}, "conductivity_over_relaxation_time_by_axis_1e18_per_ohm_m_s": {"a": {"300 K": [0.0027, 0.027, 0.27, 2.5], "600 K": [0.0015, 0.015, 0.15, 1.4], "900 K": [0.0011, 0.011, 0.11, 1.0]}, "c": {"300 K": [0.0015, 0.015, 0.14, 1.3], "600 K": [0.00091, 0.0091, 0.09, 0.86], "900 K": [0.00069, 0.0069, 0.068, 0.67]}}, "fermi_level_below_the_valence_band_top_eV": {"300 K": [-0.18, -0.12, -0.06, 0.01], "600 K": [-0.42, -0.3, -0.18, -0.06], "900 K": [-0.68, -0.5, -0.32, -0.14]}, "conductivity_mass_in_electron_masses": {"300 K": [12, 12, 12, 14], "600 K": [21, 21, 21, 23], "900 K": [30, 30, 30, 31]}, "seebeck_mass_in_electron_masses": {"300 K": [9.3, 9.3, 9.3, 9.2], "600 K": [9.1, 9.1, 9.1, 9.1], "900 K": [8.5, 8.5, 8.5, 8.4]}, "highest_power_factor_over_relaxation_time_1e10_W_per_m_K2_s": {"300 K": 7.9, "600 K": 9.5, "900 K": 9.3}, "doping_at_that_power_factor_per_cm3": {"300 K": 1e+21, "600 K": 1e+21, "900 K": 1e+21}, "seebeck_coefficient_at_that_power_factor_microvolt_per_K": {"300 K": 195, "600 K": 276, "900 K": 318}, "gap_of_these_bands_eV": 6.55}, "structure": {"cell": {"a": 7.303, "c": 7.17}, "sites": [["K", "3a", 0, 0, 0], ["As", "3b", 0, 0, 0.5], ["F", "18f", 0.0682, 0.2181, 0.6421]], "relaxed_in": "r²SCAN", "starting_structure": "a measured one from the Crystallography Open Database"}, "ground_state": {"method": "r²SCAN", "program": "dft", "energy_above_hull_meV_per_atom": 0, "magnetic_order": "none"}, "notes_on_the_results": {"notes": ["The holes are so heavy that they may hop rather than move in bands, which the calculation assumes.", "The bands have a gap of 6.55 eV, against a gap of 6.55 eV without spin–orbit coupling.", "Within 0.3 eV of their top, the valence bands have maxima at Γ (one valley), at a point near k = (0.15, 0.23, 0.75) (6 valleys, 0.15 eV lower) and at a point near k = (0, 0, 0.89) (2 valleys, 0.19 eV lower). Here k is in the reciprocal axes of the conventional cell. Valleys with a barrier of under 15 meV between them count as one.", "The highest power factor is sought among the dopings of 10¹⁷ to 10²¹ per cm³ that give the coefficient the carriers' own sign, and leave the Fermi level within 0.5 eV of the gap. At 300, 600 and 900 K it is still rising at one of those limits."]}, "run_times": {"this_property": ["r²SCAN+SOC single point with band energies, 2 runs (8 atoms, 100 k-points): 5 s (bands at 59 k-points) and 8 s (bands at 48 k-points) on 16 vCPUs (AMD EPYC).", "BoltzTraP2, band interpolation and Boltzmann transport (8 atoms, 10 bands, 87 irreducible k-points): 8 s on 4 vCPUs (Intel Xeon).", "BoltzTraP2, band interpolation and search for valleys (8 atoms, 10 bands, 87 irreducible k-points): 3 s on 4 vCPUs (Intel Xeon).", "Together these used 4.2 vCPU-minutes."]}}